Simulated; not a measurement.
{"formula": "La3SbO7", "space_group": "Cmcm", "property": "Mössbauer parameters", "of": {"nucleus": "121Sb"}, "method": {"name": "r²SCAN", "program": "dft", "known_error": "In our tests its isomer shifts missed 16 measured ones by 0.5 mm/s on average, and its quadrupole couplings missed 83 measured ones of various elements, three of them Sb's, by 10% in the median."}, "notes": ["The parameters are for atoms at rest. Velocities are for the γ ray of 37.13 keV. The coupling is eQVzz, for the ground level's tabulated quadrupole moment Q of −543 mb (Stone, IAEA, INDC(NDS)-0833, 2021).", "The isomer shift is against InSb, from the density at the nucleus by a straight line that is fitted to the measured shifts of 16 sites. In our tests that line put InSb itself at +0.47 mm/s, and not at zero. How well it ranks similar crystals hasn't been tested.", "Spin–orbit coupling is left out, which can move the gradients at and beside Sb. In our tests it moved some heavy elements' by next to nothing, and Bi's in Bi₂Se₃ by over half.", "The remaining notes are on the crystal's structure and ground state.", "A crystal with this formula and space group has been made, but this one began from another, predicted structure, and needn't have the same arrangement of atoms.", "The gap in r²SCAN is typically 20 to 30% too narrow, by our tests."], "caution": "The crystal's structure or ground state is in some doubt; see the notes after the results.", "structure": {"cell": {"a": 7.762, "b": 11.089, "c": 7.835}, "sites": [["La", "4a", 0, 0, 0], ["La", "8g", 0.2357, 0.2648, 0.25], ["Sb", "4b", 0, 0.5, 0], ["O", "4c", 0, 0.1335, 0.25], ["O", "4c", 0, 0.4447, 0.25], ["O", "4c", 0, 0.8717, 0.25], ["O", "16h", 0.1873, 0.3791, 0.5266]], "relaxed_in": "r²SCAN", "starting_structure": "a calculated one from the Alexandria database"}, "values": {"sites": {"Sb": {"isomer_shift_mm_per_s": 7.73, "quadrupole_coupling_mm_per_s": -5.83, "Vzz_1e21_V_per_m2": 13.3, "asymmetry": 0.29, "Vzz_axis": "along c"}}}, "ground_state": {"method": "r²SCAN", "program": "dft", "energy_above_hull_meV_per_atom": 5, "magnetic_order": "none"}, "notes_on_the_results": {"notes": ["By Löwdin's projections, Sb's valence shell holds 1.01 s and 1.77 p electrons, of which the p orbital along the axis of Vzz holds 0.58 electrons, and the two across it 0.60 each on average. These counts move charge from anions to cations, so they compare only between sites with like neighbours, and to about 0.03 electron. In our tests an imbalance of under 0.2 electron followed the gradient poorly. In a few test crystals an s electron was worth about −19 mm/s of shift, and a p electron +1.", "The remaining notes are on the crystal's structure and ground state.", "The crystal lies 5 meV per atom above another structure of this formula, one from the Materials Project in space group Cmcm too but with its atoms arranged differently."]}, "run_times": {"this_property": ["r²SCAN single point with electric field gradients (22 atoms, 128 k-points): 27 s on 4 vCPUs (AMD EPYC).", "r²SCAN single point (22 atoms, 128 k-points): 42 s on 4 vCPUs (AMD EPYC).", "Together these used 4.6 vCPU-minutes."]}}